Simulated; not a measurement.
{"step": "CH3CH2I* → CH3CHI* + H*", "face": "Ru(0001)", "about": "Part of a network of reactions for the thermal atomic layer deposition of Ru on itself. The slab was cut from the crystal at rev-vdW-DF2's lattice (a = 2.711, c = 4.276 Å), and is 6.4 Å thick, with its lowest 50% of atoms held. In rev-vdW-DF2's tests of this slab with Cl, CO and an adatom, a finer k-mesh than the energies' moved an energy of adsorption by up to 0.01 eV (0.5%), a wider cell (where the site was the same) by 0.01 eV (0.6%), and more held layers by 0.07 eV (3.3%), where the percentages are of those energies' mean size.", "method": "Plane-wave PAW DFT in our DFT code. rev-vdW-DF2 made the structures and vibrations, from starts that learned potentials proposed, and r²SCAN+rVV10, optB88-vdW and RPBE are single points on those structures. optB88-vdW is close kin to rev-vdW-DF2, so their agreement shows little, and RPBE has no dispersion, so it binds large fragments too weakly. A star marks what is adsorbed. Each fragment is alone in its cell on a clean face, where a film that grows is crowded and rough. Energies are electronic, with no zero-point energy unless they say so. The slab is Ru64, with its lowest 32 atoms held, in a cell of 1.02 nm² by 25 Å, with a dipole correction. Its k-mesh is 2×2 shifted for structures and 3×3 shifted for energies, which are extrapolated from a Gaussian smearing of 0.2 eV. Each energy had a search for lower electronic states. rev-vdW-DF2's also tested for a magnet, and the other methods have spin only where it found one. Wavenumbers are with the slab held still, so by the reduced mass the stretch of a bond to one of its atoms is too low, by up to about half where that atom is much the lighter. Reactants and products are each at their lowest found, and apart, from runs that aren't among those timed here. Free molecules and solids were relaxed in rev-vdW-DF2 too, in cells and meshes of their own, and each method has one cutoff for them and the slab. Atoms count as bonded within 1.22 times the sum of their covalent radii plus 0.1 Å, and hollows of different stacking aren't told apart.", "search": "The learned potential PET-MAD began 36 scans and 80 guesses with the bonds half made, and refined the lowest. Another learned potential climbed from 32 copies of the lowest tops. DFT tried 1 of the lowest paths, and a lower one may exist. Moves between sites and conformers are taken to be faster than the step. One calculator jumped between all these structures, which is the likely cause of any warning on its trajectory's energy.", "known_errors": ["Against 15 barriers of small molecules on Ru, Rh, Ir and NiAl, derived from measurements (three are those of functionals that match molecular beams, one of them RPBE), the mean absolute error was 0.41 eV (46% of the mean size) in rev-vdW-DF2, 0.50 (55%) in r²SCAN+rVV10, 0.35 (39%) in optB88-vdW and 0.16 (18%) in RPBE. On average rev-vdW-DF2 put the 7 from the gas 0.56 eV (77%) too low, the 5 splittings on the surface 0.29 eV (31%) too low and the 3 recombinations 0.28 eV (22%) too high. In rev-vdW-DF2, 29 differences between them of over 0.2 eV (0.87 on average) were 58% off, and 86% had the right sign. So rev-vdW-DF2 missed our pass mark (0.2 eV and 25%, with differences under 50% off and 85% right in sign). RPBE met it. Trends between faces are barely tested. No measured case had a halogen, a precursor or a large ligand, or was on Mo or a silicide.", "A random 162 steps were searched again on PET-MAD alone, about three times as hard and from another seed. In rev-vdW-DF2 its top was over 0.1 eV lower (about 14% of a typical barrier) in 24, and that much higher in 11. Only 10 of the lower ones were converged saddles that lead to the products, and those were at most 0.5 eV lower.", "As a test of the program alone, VASP made r²SCAN+rVV10 single points on the same structures for 1099 steps of smaller fragments without spin. Its barriers differed from our DFT code's by a mean 0.004 eV (0.6% of their mean size), and by at most 0.03."], "outcome": "On the lowest proposed path DFT couldn't converge this step's saddle, so the barrier is only an estimate, which may be too high or too low. The top is no stationary point: DFT relaxed it with its reacting coordinates held where PET-MAD's path was highest, and with springs on any other bond within the adsorbate that was about to part. ", "reaction_energy_eV": {"rev-vdW-DF2": 1.46, "r²SCAN+rVV10": 1.46, "optB88-vdW": 1.64, "RPBE": 1.84, "range": "0.38 eV, 24% of their mean size (0.18 eV without RPBE)", "signs": "agree"}, "in_rev-vdW-DF2": {"apart": {"CH3CH2I*": "I to 3 Ru", "CH3CHI*": "C to 1 Ru; H to 1 Ru (×2); I to 3 Ru", "H*": "H to 3 Ru"}, "at_the_top": {"bonds_to_the_slab_Å": {"C5–Ru(s)": [2.06], "H6–Ru(s)": [1.72], "I8–Ru(s)": [2.67, 2.68, 2.99]}, "own_bonds_Å": {"C1–H2": 1.1, "C1–H3": 1.1, "C1–H4": 1.1, "C1–C5": 1.52, "C5–H7": 1.1, "C5–I8": 2.52}, "bader_charge_e": -0.21, "bader_charges_e": {"C1": 0.02, "H2": 0.02, "H3": 0.01, "H4": 0.03, "C5": -0.23, "H6": -0.06, "H7": 0.04, "I8": -0.03}, "work_function_eV": {"clean": 5.3, "with_it": 4.44}, "d_band_centre_of_the_bonded_atoms_when_clean_eV": -1.46, "largest_move_of_a_slab_atom_Å": 0.18, "wavenumbers_cm-1": "685i 26 53 74 118 136 191 225 267 466 477 882 971 992 1039 1213 1343 1412 1416 1610 2913 2948 2967 2998", "structure_Å": "C1 0.00 0.00 3.31; H2 -1.05 -0.18 3.02; H3 0.21 -0.53 4.25; H4 0.09 1.08 3.52; C5 0.98 -0.39 2.22; H6 1.14 0.88 1.50; H7 2.01 -0.47 2.61; I8 0.83 -2.91 2.26; Ru(s) 0.82 -0.17 0.18; Ru(s) -0.56 -2.50 0.01; Ru(s) 0.82 -4.88 0.02; Ru(s) 2.20 -2.51 -0.01"}}, "notes": ["Past the top further bonds part, to give CH3CH* + H* + I*, so the path doesn't end at the equation's products, and any backward rate follows only from detailed balance. ", "No barrier was sought between the gas and its adsorbed state.", "In rev-vdW-DF2, r²SCAN+rVV10, optB88-vdW, RPBE the top lies below the reactants or the products, so the barrier is only the rise to the higher of those."], "run_times": ["a search for a fragment's poses with the learned potential PET-MAD (72 atoms): 176 s on 16 vCPUs (AMD EPYC).", "a search for a step's saddles with the learned potential PET-MAD (72 atoms): 2,262 s on 16 vCPUs (AMD EPYC).", "rev-vdW-DF2 search for a saddle and its ends in our DFT code, with the learned potential PET-MAD choosing the steps (72 atoms): 2,215 s on 16 vCPUs (AMD EPYC).", "rev-vdW-DF2 relaxation of a slab in our DFT code (64 atoms): 29 s on 16 vCPUs (AMD EPYC).", "rev-vdW-DF2 single point on a slab in our DFT code, with a search for lower electronic states, 3 runs (64 to 72 atoms): 18 to 319 s each on 16 vCPUs (AMD EPYC).", "r²SCAN+rVV10 single point on a slab in our DFT code, with a search for lower electronic states, 2 runs (64 to 72 atoms): 115 to 175 s each on 16 vCPUs (AMD EPYC).", "optB88-vdW single point on a slab in our DFT code, with a search for lower electronic states, 2 runs (64 to 72 atoms): 35 to 96 s each on 16 vCPUs (AMD EPYC, Intel Xeon).", "RPBE single point on a slab in our DFT code, with a search for lower electronic states, 2 runs (64 to 72 atoms): 31 to 58 s each on 16 vCPUs (AMD EPYC).", "searches for saddles and their ends with a learned potential, and not DFT (72 atoms): 26 s on one shared H100.", "rev-vdW-DF2 force constants of an adsorbate by finite differences in our DFT code, 2 runs (72 atoms): 304 to 405 s each on 16 vCPUs (AMD EPYC)."]}